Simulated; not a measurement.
{"formula": "MnCoZnGa", "space_group": "I-42m", "property": "magnetic ground state among collinear orders", "method": {"name": "r²SCAN", "program": "dft", "known_error": "On metals of V to Ni other than oxides and halides in our tests, it told rightly whether a magnet has a net moment or is an antiferromagnet in 82 of 96, made strong magnets' net moments 14% too large on average, and gave moments to 13 of 22 that have no magnetic order. Its competing phases and elements may have used any of our builds. Put on one zero, their energies agreed within 0.13 meV per atom in nine of ten, but about one magnetic run in fifty ended in another state."}, "notes": ["The moments are spins alone, and a site's is that within a sphere whose radius is about 0.4 of its atom's shortest bond.", "A label such as Mn1 counts that element's sites, in the structure's order.", "Moments that are too large can reverse the polarisation's sign, as they do in iron.", "r²SCAN puts the magnetic metals Cr, Fe and Co too low in energy beside many of their compounds, so one that has been made can seem unstable, most of all where that element is among its competing phases.", "In our tests r²SCAN made most magnetic metals' net moments too large, a few by over half. A weak moment can be several times too large, and even a large one may not be real."], "caution": "Some of these results are doubtful; see the notes after them.", "values": {"magnetic_order": "ferrimagnetic", "kind_of_order_is_decided_in_this_method": true, "net_moment_μB_per_formula_unit": 4.03, "magnetisation_T": 0.91, "site_moments_μB": {"Mn1": 3.57, "Mn2": 3.51, "Co3": 1.3, "Co1": 1.37, "Co2": -1.45, "Zn": -0.04, "Ga": -0.07}, "spin_polarisation_at_fermi_level_percent": -22, "list_of_orders": [{"order": "the ground state's order (spins opposed in 1/4 of the Co–Mn pairs at 2.94 Å and none of the Mn–Mn pairs at 4.15 Å)", "energy_meV_per_magnetic_atom": -28}, {"order": "parallel spins (1.0 μB on Co)", "energy_meV_per_magnetic_atom": 0}, {"order": "spins opposed in half of the Co–Mn pairs at 2.94 Å and half of the Mn–Mn pairs at 4.15 Å (0.9 μB on Co)", "energy_meV_per_magnetic_atom": 72}]}, "structure": {"cell": {"a": 6.01, "c": 11.38}, "sites": [["Mn", "4c", 0, 0.5, 0], ["Mn", "4e", 0, 0, 0.2377], ["Co", "2a", 0, 0, 0], ["Co", "2b", 0, 0, 0.5], ["Co", "4d", 0, 0.5, 0.25], ["Zn", "8i", 0.2435, 0.2435, 0.3745], ["Ga", "8i", 0.2435, 0.2435, 0.6258]], "relaxed_in": "r²SCAN", "starting_structure": "a calculated one from the Open Quantum Materials Database"}, "ground_state": {"method": "r²SCAN", "program": "dft", "energy_above_hull_meV_per_atom": 77}, "notes_on_the_results": {"notes": ["By their coarse meshes of k-points, the list's energies can be several meV off.", "The polarisation is averaged over about 0.1 eV, and is negative since it favours the minority spin.", "The crystal's relaxation began in space group F-43m with 4 atoms in the primitive cell, and didn't keep that symmetry.", "Spins are parallel out to 2.84 Å, and opposed in all of the Co2–Mn2 pairs at 2.98 Å and in none of the Co1–Mn1 pairs at 3.01 Å.", "This is the lowest state found from nine collinear starts. The list's distances and energies, per Mn or Co atom, are from rougher runs with fewer k-points, on the structure relaxed from parallel spins. With the two compared states relaxed and with the full k-points, this state lies 33 meV per Mn or Co atom below parallel spins. The list leaves out further states, from +85 up."]}}